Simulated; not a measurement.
{"formula": "CsMgI3", "space_group": "P6_3/mmc", "property": "large polarons", "method": {"name": "r²SCAN+rVV10, by Fröhlich's model and Feynman's solution of it, from the band masses, the Born charges and the vibrations at Γ, with the response to a field in r²SCAN", "program": "dft", "known_error": "In our tests on six simple semiconductors and halides, the electrons' coupling lay within 20% of the value that follows from measurements in five (listed by Devreese, arXiv:cond-mat/0004497) and was half of it in CuCl (whose measured phonon we took from memory), and holes, edges of d or f bands and compounds of Pb, Bi or Po weren't tested."}, "notes": ["Spin–orbit coupling is left out. Where an edge is made of the levels of I, other than s levels, it can change that carrier's mass severalfold, and the other values change with the mass.", "Masses are in electron masses, at the polar phonons' energy from each band edge, and α is the Fröhlich coupling. The model leaves out short-range forces, which can trap a carrier whatever its α.", "Here k is in the reciprocal vectors of the cell that is given.", "The remaining notes are on the crystal's structure and ground state.", "The gap of a halide in r²SCAN+rVV10 is typically 25 to 35% too narrow, by our tests."], "caution": "Some of these results are doubtful; see the notes after them.", "values": {"electron_frohlich_coupling": null, "electron_polaron_binding_meV": null, "electron_polaron_mass_m_e": null, "hole_frohlich_coupling": null, "hole_polaron_binding_meV": null, "hole_polaron_mass_m_e": null, "mean_longitudinal_polar_phonon_meV": null}, "structure": {"cell": {"a": 8.164, "c": 6.942}, "sites": [["Cs", "2c", "1/3", "2/3", 0.25], ["Mg", "2a", 0, 0, 0], ["I", "6h", 0.8347, 0.6694, 0.25]], "relaxed_in": "r²SCAN+rVV10", "starting_structure": "a calculated one from the Materials Project"}, "ground_state": {"method": "r²SCAN+rVV10", "program": "dft", "energy_above_hull_meV_per_atom": 0, "magnetic_order": "none"}, "notes_on_the_results": {"notes": ["A polar vibration is so soft that the coupling depends on small errors in the forces. The lowest polar one lies at 34 cm⁻¹, and its kinetic energy is 75% Cs and 23% I. Adding (2.5 meV)² to the square of each vibration's energy changes the coupling by more than our limit of 8%.", "ε∞ is 3.50 and ε₀ is 8.25, and 1/ε∞ − 1/ε₀, as a mean over directions, is 0.164. The longitudinal polar modes that screen most lie between 6 and 31 meV. One mean stands for them only roughly. Of all this, only ε∞ counts as a value.", "Electrons, at a point near k = (0, 0, 0.28): the conductivity mass is 0.51, and α uses ⟨√m⟩² = 0.51. Summed over the polar modes, α is 3.92, and with a mean phonon of 14 meV the length √(ħ/2mω) is 23.0 Å. The polaron is bound by 57.9 meV, and its mass is 1.3. None of these numbers for the electrons counts as a value, since they rest on that soft vibration.", "Holes, at Γ: the conductivity mass is 0.89, and α uses ⟨√m⟩² = 0.91. Summed over the polar modes, α is 5.24, and with a mean phonon of 14 meV the length √(ħ/2mω) is 17.3 Å. The polaron is bound by 79.6 meV, and its mass is 4.3. None of these numbers for the holes counts as a value, since they rest on that soft vibration.", "The remaining notes are on the crystal's structure and ground state.", "Learned potentials relaxed some other structures of this formula and put them higher, and DFT didn't calculate them, so one may still be lower."]}, "run_times": {"this_property": ["r²SCAN+rVV10 finite-difference Γ-point phonons with their ground state (10 atoms, 36 k-points): 22 s on 16 vCPUs (AMD EPYC).", "r²SCAN DFPT permittivity and Born charges with their ground state (10 atoms, 36 k-points, further k-points of its own for the field's response): 85 s on 4 vCPUs (AMD EPYC).", "r²SCAN+rVV10 single point with band energies, 2 runs (10 atoms, 36 k-points): 7 s (bands at 42 k-points) and 8 s (bands at 43 k-points) on 16 vCPUs (AMD EPYC).", "r²SCAN+rVV10 single point with band energies (10 atoms, 36 k-points, bands at 1 k-point): 10 s on 4 vCPUs (AMD EPYC).", "Together these used 16 vCPU-minutes."]}}